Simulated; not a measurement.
{"formula": "Fe2ZrGe", "space_group": "Fm-3m", "property": "Bader charges", "method": {"name": "r²SCAN, with Bader's analysis of the density", "program": "our DFT code", "known_error": "In our tests on over 100 crystals, our DFT code's and VASP's mean charges of an element differed by 0.01 e in the median, and by about 0.3 e at most, in perchlorates, where our DFT code's match a calculation with all the electrons."}, "notes": ["A Bader charge is not an oxidation state: in a salt it's usually smaller, and in an alloy it also counts how the atoms share the space.", "Our own script averages the atoms' charges, and gives any maximum of the density on a bond between two like atoms of a non-metal or metalloid to those atoms.", "Electrons between the atoms, as in an electride, count as an atom's unless the density has a maximum there.", "The remaining notes are on the crystal's structure and ground state.", "r²SCAN can give a metal moments that are too large, or that the real one lacks, and can choose the wrong order."], "caution": "The crystal's structure or ground state is in some doubt; see the notes after the results.", "structure": {"cell": {"a": 6.095}, "sites": [["Fe", "8c", 0.25, 0.25, 0.25], ["Zr", "4a", 0, 0, 0], ["Ge", "4b", 0.5, 0.5, 0.5]], "relaxed_in": "r²SCAN", "starting_structure": "a calculated one from the Alexandria database"}, "values": {"mean_charges_e": {"Fe": -0.3, "Zr": 1.25, "Ge": -0.64}, "mean_basin_volumes_Å3": {"Fe": 13.3, "Zr": 13.1, "Ge": 16.9}}, "ground_state": {"method": "r²SCAN", "program": "our DFT code", "energy_above_hull_meV_per_atom": 348, "magnetic_order": "antiferromagnetic"}, "notes_on_the_results": {"notes": ["The remaining notes are on the crystal's structure and ground state.", "In its magnetic order, a distortion strains the crystal by up to 1.4%, which is averaged out in the structure that is given."]}, "run_times": {"this_property": ["Our DFT code, r²SCAN single point with Bader charges (8 atoms, 768 k-points, spin-polarised): 2.6 min on 4 vCPUs (Intel Xeon)."]}}